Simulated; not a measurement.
{"formula": "Ba2H3I", "space_group": "P-3m1", "property": "surface energy and band edges", "of": {"face": "(1 0 -1 1)", "termination": "half a plane of H, with H at 0.67 Å and Ba2I at 1.76 Å beneath it as cut"}, "method": {"name": "r²SCAN on a slab, with HSE06 for the band edges that are marked so", "program": "dft", "known_error": "In our tests on ten faces, ionisation energies were on average 0.4 eV off in HSE06 and 0.8 in r²SCAN, and up to 1.1 and 1.7 too low (MgO), and seven faces' affinities 0.3 and 0.4 eV off on average, and up to 0.9 and 1.2; the surface energy is untested."}, "notes": ["The cut leaves half of one plane on each side, and a face that ends in a whole plane can have very different values.", "The cut breaks 12.3 Ba–H (2.63 to 3.00 Å) and 4.9 Ba–I (3.65 Å) bonds per nm², besides 7.4 H–H (2.85 Å) contacts, for the two new faces together.", "The slab is bare and stoichiometric. A learned potential (PET-OMat) chose its cut and starting positions, from which r²SCAN relaxed it, with its middle held. A reconstruction may have been missed.", "The values leave out spin–orbit coupling.", "The remaining notes are on the crystal's structure and ground state.", "The gap in r²SCAN is typically 20 to 30% too narrow, by our tests."], "structure": {"cell": {"a": 4.511, "c": 8.094}, "sites": [["Ba", "2d", "1/3", "2/3", 0.184], ["H", "1a", 0, 0, 0], ["H", "2d", "1/3", "2/3", 0.8564], ["I", "1b", 0, 0, 0.5]], "relaxed_in": "r²SCAN", "starting_structure": "a calculated one from the Materials Project", "slab": {"atoms": 72, "thickness_A": 21.1, "surface_cell": {"a": 9.02, "b": 9.27, "gamma": 75.9}}}, "values": {"surface_energy_J_per_m2": 0.32, "ionisation_energy_eV": 4.26, "electron_affinity_eV": 1.51, "ionisation_energy_hse06_eV": 4.53, "electron_affinity_hse06_eV": 1.38, "gap_at_face_eV": 2.75, "tensile_surface_stress_averaged_over_directions_N_per_m": 0.1, "outer_atoms_move_out_from_slab_middle_A": {"H": -0.63}}, "ground_state": {"method": "r²SCAN", "program": "dft", "energy_above_hull_meV_per_atom": 0, "magnetic_order": "none"}, "run_times": {"this_property": ["The learned potential PET-OMat, first guess at the structure, which DFT may not use (6 atoms): 6 s on 4 vCPUs (AMD EPYC).", "The learned potential PET-OMat, screening and relaxations of candidate slabs, 3 runs (at most 128 atoms): from 18 s (1 face) to 3.2 min (12 faces) on 16 vCPUs, summing to 4.2 min.", "r²SCAN relaxation in a fixed cell, 6 runs (cell with vacuum): from 18 s (24 atoms, 12 k-points, 5 steps) to 40 s (72 atoms, 4 k-points, 4 steps) on 16 vCPUs (AMD EPYC), summing to 2.6 min.", "r²SCAN single point, 7 runs (cell with vacuum): from 11 s (36 atoms, 15 k-points) to 29 s (72 atoms, 9 k-points) on 16 vCPUs (AMD EPYC), summing to 2.2 min.", "r²SCAN single point, 5 runs: from 8 s (12 atoms, 45 k-points) to 25 s (24 atoms, 15 k-points, cell with vacuum) on 4 vCPUs (AMD EPYC), summing to 69 s.", "r²SCAN single point with band energies, 3 runs (cell with vacuum): from 33 s (36 atoms, 15 k-points, bands at 22 k-points) to 77 s (72 atoms, 9 k-points, bands at 14 k-points) on 16 vCPUs (AMD EPYC), summing to 2.8 min.", "r²SCAN single point with band energies (6 atoms, 75 k-points, bands at 1 k-point): 5 s on 4 vCPUs (AMD EPYC).", "HSE06 single point with band energies (6 atoms, 75 k-points, bands at 4 k-points): 10 s on 16 vCPUs (AMD EPYC).", "HSE06 single point, 3 runs (cell with vacuum): from 25 s (24 atoms, 6 k-points) to 69 s (48 atoms, 4 k-points) on 16 vCPUs (AMD EPYC), summing to 2.6 min.", "Together these used 4.0 vCPU-hours.", "These runs were for 3 cuts of its faces together."]}}